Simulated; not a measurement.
{"formula": "Ni8RuPt2", "space_group": "P-1", "property": "magnetocrystalline anisotropy and orbital moments", "method": {"name": "r²SCAN with spin–orbit coupling, in the projected form, by second variation, summed by tetrahedra, without the spins' canting", "program": "dft", "known_error": "On 20 ferromagnetic metals in our tests, given their measured structures and orders, it had the measured easy direction for 16 and the anisotropy constant within a factor of two for 10, but another order can reverse its sign. r²SCAN has no unique form for spins that can tilt. On 60 random magnets with small cells, in the DFT code but with smearing, older PAW data and coarser k-meshes, the spin–orbit part in its multicollinear form, which we trust less, differed from the projected form's by a median of 21%, and had the other sign for 6."}, "notes": ["The anisotropy field is 2K/M, the magnetic hardness is √(K/μ₀M²), and the bound on the energy product is for a coercivity as large as that field.", "With so heavy an element, second variation can be a third off a self-consistent result.", "The anisotropy is for 0 K, and includes the dipolar energy. We haven't tested the orbital moments against measurements.", "An element's sites are numbered as they come in the structure.", "The remaining notes are on the crystal's structure and ground state.", "The magnetic orders were compared without spin–orbit coupling, which is strong on Ru, and can change which is lowest.", "r²SCAN can give a metal moments that are too large, or that the real one lacks, and can choose the wrong order."], "structure": {"cell": {"a": 4.428, "b": 4.427, "c": 6.796, "alpha": 96.38, "beta": 90.71, "gamma": 99.25}, "sites": [["Ni", "2i", 0.0895, 0.5423, 0.1819], ["Ni", "2i", 0.1803, 0.0982, 0.3642], ["Ni", "2i", 0.2625, 0.6325, 0.5459], ["Ni", "2i", 0.4553, 0.7251, 0.9067], ["Ru", "1a", 0, 0, 0], ["Pt", "2i", 0.3702, 0.185, 0.7234]], "relaxed_in": "r²SCAN", "starting_structure": "a calculated one from the Alexandria database"}, "values": {"anisotropy_constant_MJ_per_m3": 1.06, "anisotropy_energy_meV_per_magnetic_atom": 0.096, "easy_axis": "[−0.40 1 0.16]", "hard_axis": "[−0.45 −0.44 1]", "direction_is_clear_of_the_k_point_error": true, "anisotropy_field_T": 3.4, "magnetic_hardness_parameter": 1.49, "bound_on_the_energy_product_kJ_per_m3": 120, "spin_magnetisation_T": 0.78, "orbital_moments_μB": {"spins along [−0.40 1 0.16]": {"Ni1": 0.047, "Ni2": 0.034, "Ni3": 0.047, "Ni4": 0.038, "Ru": 0.051, "Pt": 0.113}, "spins along [1 0.48 0.27]": {"Ni1": 0.053, "Ni2": 0.049, "Ni3": 0.036, "Ni4": 0.03, "Ru": 0.047, "Pt": 0.111}}}, "ground_state": {"method": "r²SCAN", "program": "dft", "energy_above_hull_meV_per_atom": 49, "magnetic_order": "ferromagnetic"}, "notes_on_the_results": {"notes": ["Spin–orbit coupling is added to the collinear state by second variation. In r²SCAN the spin moments within atomic spheres are Ni1 0.87, Ni2 0.87, Ni3 0.91, Ni4 0.87, Ru 1.43, Pt 0.40 μB. The magnetic atoms are taken to be those of Ni1, Ni2, Ni3, Ni4 and Ru.", "The easiest direction is [−0.40 1 0.16]. Spins along [1 0.48 0.27] cost 0.096 meV per magnetic atom more, and along [−0.45 −0.44 1], the hardest, 0.435. The barrier between the first two is K = 1.06 MJ/m³, to within about 0.21 from the k-points and how they are summed.", "In meV per magnetic atom, the energy along [1 0.48 0.27] less that along [−0.40 1 0.16] is made of +0.057 from spin–orbit coupling in second variation with smearing, +0.039 from removing the smearing and +0.000 from the dipolar fields between the atoms (without a sample's shape). Half the change in each element's spin–orbit energy is Ni −0.027, Ru +0.016, Pt +0.063. That splits what two elements cause together equally between them, and would add up to the first part if second order were exact. The shares leave out what removing the smearing adds, so they are at best a rough guide to which element causes the anisotropy.", "Orbital moments are means over a site's atoms, projected on orthogonalised (Löwdin) atomic orbitals, in second variation, and positive where parallel to the atom's spin.", "The dipolar part is summed over the spin density of the run without spin–orbit coupling. It leaves out each atom's field on itself, taking an atom to be all the points that lie nearest to it.", "In its projected form, r²SCAN sees the spin density only along the direction that is being tested, so a tilt of the spins away from that direction has no exchange field. Symmetry lets the spins cant when they lie along some of these directions. The projected form leaves out the energy of that canting, which can exceed the whole anisotropy, and reverse its sign.", "The finest k-mesh has 8,748 points. The directions' energies are summed on it by tetrahedra, which have no smearing but converge more slowly with the k-mesh. The density, the spin and orbital moments and the elements' shares have a Gaussian smearing of 0.1 eV. The PAW data and the cutoff, of 627 eV, are the defaults of the DFT code."]}, "run_times": {"this_property": ["r²SCAN single point (11 atoms, 324 k-points, spin-polarised): 43 s on 16 vCPUs (Intel Xeon).", "NumPy and SciPy, dipolar sum over the spin density: 3 s on 16 vCPUs (Intel Xeon).", "r²SCAN single point with force-theorem magnetic anisotropy, continued from the converged state, 2 runs (11 atoms, 324 k-points, spin-polarised): 10 min (2,592-point k-mesh for the non-self-consistent bands) and 30 min (8,748-point k-mesh for the non-self-consistent bands) on 16 vCPUs (Intel Xeon).", "Together these used 11 vCPU-hours."]}}